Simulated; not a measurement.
{"title": "On amorphous AlOF, one Al atom takes 3 hfac in exchange for the surface's halide", "sort": "ligand exchange", "process": "A model of a step in thermal atomic layer etching. Materials and reagents are varied systematically, so this pair needn't be a known or workable etch.", "surface": "amorphous AlOF. The reacting atom is one of the top Al atoms, chosen for its bonds to F. As prepared it has 4 F and 2 O as neighbours, of which 1 F is terminal. But the starting surface here is a rebuilt form that a search found, 0.21 eV below the prepared one in r²SCAN+rVV10, in which the Al atom has 4 F and 2 O as neighbours. An O and an F have also traded sites about 5 Å from that atom, which gives 0.05 eV of that gain.", "notation": "Each energy is that of its equation's right side less the left, so it's negative where energy is released. What isn't in square brackets is a gas. hfac is hexafluoroacetylacetonate.", "series": [{"series": "On fluorides and fluorinated surfaces, a metal atom takes 3 hfac in exchange for the surface's halide", "what_changes": "the surface", "here": "amorphous AlOF"}, {"series": "On amorphous AlOF, one Al atom takes 3 of an anionic ligand in exchange for the surface's halide", "what_changes": "the ligand", "here": "hfac"}, {"series": "On amorphous AlOF, one Al atom takes one hfac after another", "what_changes": "their number", "here": 3}, {"series": "On fluorides and fluorinated surfaces, a metal atom takes as many hfac as its valence", "what_changes": "the surface", "here": "amorphous AlOF"}], "method": {"slab": "The slab is the lowest of 16 melts that were quenched within about 25 ps by the learned potential PET-MAD with D3(BJ). Both its sides were relaxed in r²SCAN+rVV10 before its lowest atoms were held. For this record DFT relaxed all but the 50 held atoms of the slab's 108 (Al₃₆O₃₆F₃₆), in a periodic cell of 11.80 by 11.80 Å at 90° (1.39 nm²) that is 30 Å high.", "dft": "Plane-wave PAW DFT in our DFT code, with a cutoff of 570 eV (around which the plane waves fade out), the Γ point alone, Gaussian smearing of 0.02 eV and a dipole correction. Each gas is one molecule in a box, at the same cutoff. Structures were converged on r²SCAN+rVV10's own forces, to 0.03 eV/Å unless a doubt says otherwise, by our optimiser, in which a learned potential only chooses the next point. Each energy is then a single point with a search for lower electronic states, magnetic ones included. The values in HSE06-D3(BJ), rev-vdW-DF2, RPBE and ωB97M-V are such single points on r²SCAN+rVV10's structures, and not those methods' own minima or saddles. RPBE has no dispersion term, so can put a state that dispersion binds, as it does a large adsorbed molecule, far too high.", "search": "Each changed surface was searched with the potential PET-MAD-S 1.6, learned from r²SCAN without spin, with D3(BJ) added, in 432 to 672 relaxations from random starts, short hot dynamics, ligands placed anew and hops of anions. Only forms in which every ligand is whole and bonded to the reacting atom, and no other metal atom has moved by over 1.6 Å, were counted. Those counts include a deeper search, from new starts and with more moves of anions, for the starting surface, the surface with 2 hfac on its Al atom and 2 F fewer, the surface with 3 hfac on its Al atom and 3 F fewer and the surface without its Al atom and 3 F. The prepared surface stays the start unless DFT puts another form over 0.1 eV lower. A further search began from a form of the state before that DFT had relaxed. The vacancy was also searched without the limit on moves. More starts were then made from these states' forms and their relatives' (with other ligands, or more or fewer, on this slab or a like one), and most were first relaxed and ranked with a second learned potential. Such a start led DFT to the given form of [the starting surface], [the surface with 3 hfac on its Al atom and 3 F fewer], [the surface without its Al atom and 3 F] and [the surface without its Al atom and 3 F, with its other metal atoms free to change sites]. This record's counts and times leave out that ranking, and the starts that weren't kept. Molecules' shapes and spins were searched with the learned potential OrbMol-v2. DFT relaxed the lowest one or few of each, and its own lowest is given. A lower form may exist."}, "known_errors": ["This sort missed our check against the temperatures at which chlorosilanes and TiCl₄ begin to etch fluoride powders, which tests only an order. Over 17 cases, the energy of an atom's whole removal from one flat face in r²SCAN+rVV10 put 28 of 38 like pairs (74%) in the measured order, where the mark was 75% and chance gives 50%. Those cases rest on seven slabs, and no other ligand or sort of surface was tested.", "A search with twice the effort and another seed led DFT to a form of one of the changed surfaces over 0.1 eV lower in 11 of 46 repeated cases (by up to 1.33 eV). Those repeats were made without any deeper search. On halides, slabs with 1.5 to 2.1 times the atoms changed 12 cases' energies by 0.076 eV on average (2.1% of their mean size), and by at most 0.22. VASP, on the same structures and where it found the same total moments, changed 26 cases' energies by 0.035 eV on average (1.3% of their mean size), and by at most 0.18. A finer k-mesh changed 24 cases' energies by 0.007 eV on average (0.2% of their mean size), and by at most 0.08.", "With two or more ligands on the atom, one search alone can miss a far lower form. ", "Molecules and crystals passed our check of the changes between like cases, against measured or tabulated enthalpies, which include the vibrations that these energies lack. r²SCAN+rVV10's mean errors, with their shares of the enthalpies' mean size, were 0.17 eV (5%) for 19 sublimations of halides, 0.10 eV (9%) for 13 gaseous dimers and adducts, 0.31 eV (33%) for 9 gas reactions that each exchange two to four F for Cl (half of it from InF₃ alone) and 0.33 eV (35%) for 4 reactions that form gaseous acetylacetonates. In the first two groups its values mostly lie above the enthalpies. On r²SCAN+rVV10's structures the four shares were 4, 8, 50 and 52% in HSE06-D3(BJ); 11, 10, 39 and 46% in rev-vdW-DF2; 43, 42, 41 and 53% in RPBE; 4, 5, 35 and 24% in ωB97M-V.", "Energies are electronic ones, extrapolated to no smearing, with no zero-point, thermal or entropy terms and no spin–orbit coupling. They hold for this slab and coverage, and the slab's size wasn't varied for this case.", "These are differences between minima. No barrier was calculated, nor any decomposition of the ligands, and each gas is the one written molecule, though some would condense or form larger ones."], "doubts": ["An amorphous surface has many unlike sites, and this is one site of one small model.", "Some of these results are doubtful; see the notes after them."], "values": [{"quantity": "energy to take up the last ligand from its acid", "definition": "[the surface with 2 hfac on its Al atom and 2 F fewer] + Hhfac → [the surface with 3 hfac on its Al atom and 3 F fewer] + HF", "eV": {"r²SCAN+rVV10": 0.75, "HSE06-D3(BJ)": 0.85, "rev-vdW-DF2": 0.85, "RPBE": 1.27, "ωB97M-V": 0.82}, "agreement": "The 4 methods with dispersion agree on the sign, and span 0.10 eV, or 13% of r²SCAN+rVV10's value. RPBE, without dispersion, has the same sign as r²SCAN+rVV10."}, {"quantity": "energy for the atom to leave with its ligands", "definition": "[the surface with 3 hfac on its Al atom and 3 F fewer] → [the surface without its Al atom and 3 F] + Al(hfac)₃", "eV": {"r²SCAN+rVV10": 2.97, "HSE06-D3(BJ)": 2.45, "rev-vdW-DF2": 1.9, "RPBE": -1.39, "ωB97M-V": 2.83}, "agreement": "The 4 methods with dispersion agree on the sign, and span 1.07 eV, or 36% of r²SCAN+rVV10's value. RPBE, without dispersion, has the opposite sign to r²SCAN+rVV10."}, {"quantity": "energy for the atom to leave as its plain halide", "definition": "[the starting surface] → [the surface without its Al atom and 3 F] + AlF₃", "eV": {"r²SCAN+rVV10": 5.57, "HSE06-D3(BJ)": 5.24, "rev-vdW-DF2": 4.59, "RPBE": 2.79, "ωB97M-V": 5.41}, "agreement": "The 4 methods with dispersion agree on the sign, and span 0.98 eV, or 18% of r²SCAN+rVV10's value. RPBE, without dispersion, has the same sign as r²SCAN+rVV10."}, {"quantity": "energy of the whole removal from this site", "definition": "[the starting surface] + 3 Hhfac → [the surface without its Al atom and 3 F] + Al(hfac)₃ + 3 HF", "eV": {"r²SCAN+rVV10": 4.02, "HSE06-D3(BJ)": 3.77, "rev-vdW-DF2": 3.37, "RPBE": 2.34, "ωB97M-V": 3.82}, "agreement": "The 4 methods with dispersion agree on the sign, and span 0.65 eV, or 16% of r²SCAN+rVV10's value. RPBE, without dispersion, has the same sign as r²SCAN+rVV10."}, {"quantity": "energy of the vacancy's healing", "definition": "[the surface without its Al atom and 3 F] → [the surface without its Al atom and 3 F, with its other metal atoms free to change sites]", "eV": {"HSE06-D3(BJ)": -0.72, "rev-vdW-DF2": -0.57, "RPBE": -0.14, "ωB97M-V": -0.73}}], "notes": ["In the search for the surface with 2 hfac on its Al atom and 2 F fewer, DFT met a form 0.24 eV lower in which a ligand was no longer bonded to the reacting atom. That form was passed over, so the state may be metastable.", "With 2 hfac, 1 of the surface's own O has changed site. That state's energy includes this, on which the methods can differ much.", "With 2 hfac, a ligand is mainly bonded to a neighbouring Al atom.", "In the search for the surface with 3 hfac on its Al atom and 3 F fewer, the learned potential met a form 0.55 eV below the given one, in which a ligand was no longer bonded to the reacting atom, and which DFT didn't calculate. That form was passed over, so the state may be metastable.", "With 3 hfac, 1 of the surface's own O has changed site. That state's energy includes this, on which the methods can differ much.", "With 3 hfac, the Al atom has moved 5.4 Å from its place in the rebuilt surface, and is already partly removed.", "Around the vacancy, 1 of the surface's own O has changed site. That state's energy includes this, on which the methods can differ much.", "The energies of leaving and removal are to the vacancy at the atom's own site. Adding the energy of healing gives them once its neighbours have moved."], "states": {"about": "All of these are r²SCAN+rVV10's, unless a key names another method. An atom's number is its place in the cell, and a bonded neighbour is any atom within about 1.3 times the sum of the covalent radii. A slab's gap and edges are those of the whole thin slab at its k-points, surface states and underside included, so they aren't the material's own. Where a molecule has no bound empty level, its LUMO is a state of its box. The dipole is the whole cell's, and is positive where its positive end is on top. Numbers differ from state to state. Positions are those of the reacting atom, its ligands and their bonded neighbours, or of the atoms around a vacancy, with the vacuum along +z.", "each": [{"state": "the starting surface", "formula": "Al₃₆O₃₆F₃₆", "other_starts_relaxed_by_dft_lie_higher_by_eV": [0.05, 0.17, 0.21], "bonded_neighbours_Å": {"Al1": "F51 1.67, F59 1.93, F38 1.97, F57 2.10, O92 1.83, O83 1.92"}, "bonds_that_tie_it_to_the_surface_Å": {"Al1": [1.83, 1.92, 1.93, 1.97, 2.1]}, "bader_charges_e": {"Al1": 2.63}, "gap_eV": {"r²SCAN+rVV10": 4.72, "HSE06-D3(BJ)": 5.81}, "band_edges_from_the_vacuum_eV": {"r²SCAN+rVV10": {"highest_filled": -8.17, "lowest_empty": -3.46}, "HSE06-D3(BJ)": {"highest_filled": -9.03, "lowest_empty": -3.23}}, "dipole_e_Å": -0.18, "positions_Å": "Al1 8.30 4.44 13.32; F38 10.25 4.76 13.24; F51 8.59 3.05 14.20; F57 8.59 6.01 14.68; F59 6.50 4.71 13.95; O83 7.48 3.70 11.75; O92 8.21 5.95 12.31"}, {"state": "the surface with 2 hfac on its Al atom and 2 F fewer", "formula": "Al₃₆C₁₀H₂O₄₀F₄₆", "other_starts_relaxed_by_dft_lie_higher_by_eV": [0.93, 1.27, 1.45, 1.45, 1.48], "bonded_neighbours_Å": {"Al1": "O90 1.78, O81 1.82, O133 1.84, F57 1.84, F51 1.88"}, "bonds_that_tie_it_to_the_surface_Å": {"Al1": [1.78, 1.82, 1.84, 1.88]}, "ligands'_bonds_to_metal_atoms_Å": ["hfac: O107–Al21 1.99, O119–Al1 2.55, O119–Al3 1.84", "hfac: O121–Al30 1.79, O133–Al1 1.84"], "rise_from_its_starting_place_Å": -0.15, "bader_charges_e": {"Al1": 2.62, "O107": -1.26, "O119": -1.39, "O121": -1.34, "O133": -1.35, "sum over the ligands": -1.78}, "gap_eV": {"r²SCAN+rVV10": 2.0, "HSE06-D3(BJ)": 3.17}, "dipole_e_Å": 0.56}, {"state": "the surface with 3 hfac on its Al atom and 3 F fewer", "formula": "Al₃₆C₁₅H₃O₄₂F₅₁", "other_starts_relaxed_by_dft_lie_higher_by_eV": [0.34, 0.61, 0.69, 1.11, 1.14], "bonded_neighbours_Å": {"Al1": "F54 1.82, O134 1.85, O132 1.86, O120 1.88, O101 1.89, O118 1.93"}, "bonds_that_tie_it_to_the_surface_Å": {"Al1": [1.82, 1.89]}, "ligands'_bonds_to_metal_atoms_Å": ["hfac: O106–Al3 1.79, O118–Al1 1.93", "hfac: O120–Al1 1.88, O132–Al1 1.86", "hfac: O134–Al1 1.85, O146–Al35 1.86"], "rise_from_its_starting_place_Å": 2.95, "bader_charges_e": {"Al1": 2.63, "O106": -1.35, "O118": -1.31, "O120": -1.27, "O132": -1.31, "O134": -1.32, "O146": -1.31, "sum over the ligands": -2.64}, "gap_eV": {"r²SCAN+rVV10": 2.69, "HSE06-D3(BJ)": 3.88}, "band_edges_from_the_vacuum_eV": {"r²SCAN+rVV10": {"highest_filled": -6.95, "lowest_empty": -4.27}, "HSE06-D3(BJ)": {"highest_filled": -7.79, "lowest_empty": -3.91}}, "dipole_e_Å": 0.67, "positions_Å": "Al1 9.31 8.81 16.27; Al3 8.10 7.19 13.70; Al35 6.42 9.27 14.33; F54 10.48 9.52 15.08; O101 8.25 8.77 14.70; O106 8.02 5.84 14.87; C107 8.46 4.90 15.58; C108 7.64 3.59 15.52; F109 7.35 3.15 16.75; F110 6.50 3.77 14.86; F111 8.35 2.63 14.90; C112 9.60 4.90 16.36; C113 10.45 6.01 16.37; C114 11.87 5.77 16.94; F115 12.45 6.90 17.30; F116 12.63 5.17 16.00; F117 11.82 4.95 18.01; O118 10.22 7.14 15.90; H119 9.89 4.00 16.86; O120 10.54 9.07 17.67; C121 10.58 8.46 18.76; C122 11.76 8.81 19.67; F123 12.79 9.27 18.98; F124 11.37 9.76 20.54; F125 12.15 7.74 20.38; C126 9.63 7.54 19.22; C127 8.47 7.32 18.50; C128 7.35 6.46 19.10; F129 6.38 7.28 19.56; F130 7.77 5.70 20.11; F131 6.80 5.67 18.17; O132 8.18 7.80 17.36; H133 9.77 7.05 20.18; O134 8.51 10.40 16.78; C135 7.68 10.87 17.59; C136 8.26 12.01 18.45; F137 9.01 12.82 17.70; F138 7.33 12.75 19.05; F139 9.05 11.47 19.40; C140 6.38 10.44 17.87; C141 5.64 9.48 17.18; C142 4.28 9.06 17.76; F143 3.31 9.65 17.07; F144 4.15 9.41 19.05; F145 4.13 7.74 17.68; O146 5.90 8.93 16.08; H147 5.90 10.90 18.72"}, {"state": "Hhfac", "formula": "C₅H₂O₂F₆", "bonded_neighbours_Å": {"H1": "O14 1.01"}, "bader_charges_e": {"H1": 0.65, "O14": -1.16}}, {"state": "HF", "formula": "HF", "bonded_neighbours_Å": {"H1": "F2 0.92"}, "bader_charges_e": {"H1": 0.72, "F2": -0.72}}, {"state": "the surface without its Al atom and 3 F", "formula": "Al₃₅O₃₆F₃₃", "other_starts_relaxed_by_dft_lie_higher_by_eV": [0.07, 0.2, 0.29, 0.48], "bonded_neighbours_Å": {"F53": "Al2 1.87, Al7 2.02, Al22 2.11", "F55": "Al20 1.65", "O79": "Al6 1.68, Al22 1.73", "F37": "Al30 1.81, Al2 2.04", "Al22": "O79 1.73, O78 1.76, O81 1.82, O70 1.88, F53 2.11", "Al2": "O77 1.79, O100 1.83, O98 1.85, F53 1.87, F37 2.04", "Al30": "O94 1.76, O83 1.76, F37 1.81, F41 1.97, F54 2.11", "Al7": "O77 1.74, O97 1.76, O70 1.77, O83 1.82, F53 2.02"}, "gap_eV": {"r²SCAN+rVV10": 4.29, "HSE06-D3(BJ)": 5.41}, "dipole_e_Å": -0.19, "positions_Å": "Al2 20.20 7.27 13.61; Al7 21.09 7.03 10.95; Al22 18.78 5.18 10.91; Al30 23.31 5.81 12.74; F37 21.96 6.26 13.87; F53 20.14 5.91 12.34; F55 18.23 4.63 14.16; O79 19.24 3.65 11.57"}, {"state": "Al(hfac)₃", "formula": "AlC₁₅H₃O₆F₁₈", "bonded_neighbours_Å": {"Al1": "O16 1.88, O28 1.88, O14 1.88, O42 1.88, O2 1.88, O30 1.88"}, "bader_charges_e": {"Al1": 2.62, "O2": -1.29, "O14": -1.29, "O16": -1.29, "O28": -1.29, "O30": -1.29, "O42": -1.29}, "homo_lumo_gap_eV": {"r²SCAN+rVV10": 3.22, "HSE06-D3(BJ)": 4.06}, "positions_Å": "Al1 10.57 10.66 10.75; O2 9.05 9.56 10.57; C3 8.79 8.75 9.65; C4 7.54 7.91 9.91; F5 7.70 7.19 11.03; F6 6.48 8.70 10.07; F7 7.28 7.05 8.91; C8 9.52 8.56 8.48; C9 10.66 9.33 8.25; C10 11.44 9.17 6.94; F11 11.50 10.34 6.30; F12 12.69 8.77 7.20; F13 10.88 8.27 6.12; O14 11.14 10.20 9.03; H15 9.20 7.84 7.75; O16 9.60 12.11 10.07; C17 9.97 13.31 9.95; C18 8.89 14.23 9.38; F19 8.50 13.79 8.17; F20 7.82 14.23 10.18; F21 9.31 15.49 9.25; C22 11.22 13.82 10.28; C23 12.20 12.97 10.76; C24 13.59 13.53 11.11; F25 13.89 13.26 12.38; F26 14.52 12.95 10.33; F27 13.67 14.85 10.93; O28 12.09 11.73 10.96; H29 11.43 14.87 10.14; O30 11.52 9.18 11.43; C31 11.49 8.72 12.61; C32 12.27 7.41 12.77; F33 12.21 6.93 14.01; F34 13.56 7.60 12.45; F35 11.77 6.48 11.94; C36 10.84 9.28 13.70; C37 10.14 10.47 13.55; C38 9.48 11.13 14.76; F39 9.65 10.42 15.88; F40 8.16 11.26 14.55; F41 9.99 12.35 14.96; O42 10.00 11.13 12.48; H43 10.89 8.80 14.67"}, {"state": "AlF₃", "formula": "AlF₃", "bonded_neighbours_Å": {"Al1": "F4 1.63, F3 1.63, F2 1.63"}, "bader_charges_e": {"Al1": 2.6, "F4": -0.87}}, {"state": "the surface without its Al atom and 3 F, with its other metal atoms free to change sites", "formula": "Al₃₅O₃₆F₃₃", "other_starts_relaxed_by_dft_lie_higher_by_eV": [0.17, 0.2, 0.35, 0.63, 0.95, 1.04], "bonded_neighbours_Å": {"Al34": "F50 1.65, O79 1.75, O88 1.78, O98 1.83", "F50": "Al34 1.65", "O88": "Al34 1.78, Al7 1.92, Al2 2.00, Al22 2.03", "O79": "Al34 1.75, Al6 1.76, Al22 1.91", "Al2": "O77 1.76, O98 1.86, O88 2.00, F54 1.80, F37 1.88", "F37": "Al30 1.85, Al2 1.88", "Al20": "F40 1.66, O81 1.78, O86 1.79, O98 1.84", "Al30": "O83 1.74, O94 1.74, F37 1.85, F41 1.93, F55 2.10"}, "gap_eV": {"r²SCAN+rVV10": 4.68, "HSE06-D3(BJ)": 5.76}, "dipole_e_Å": -0.18}]}, "notes_on_the_results": {"doubts": ["In the surface with 3 hfac on its Al atom and 3 F fewer the ligands come within 2.9 Å of their periodic images, so its energy is that of a crowded layer."]}, "run_times": ["r²SCAN+rVV10 relaxation in our DFT code, with the learned potential PET-MAD choosing the steps, 38 runs (104 to 147 atoms): 40 to 292 s each on 16 vCPUs (AMD EPYC, AMD EPYC 9755, Intel Xeon, Intel Xeon 6975P-C, Intel Xeon Platinum 8175M).", "r²SCAN+rVV10 single point in our DFT code, with a search for lower electronic states, 38 runs (104 to 147 atoms): 45 to 325 s each on 16 vCPUs (AMD EPYC, AMD EPYC 9755, Intel Xeon).", "search for low forms with the learned potential PET-MAD and D3(BJ), 15 runs (104 to 147 atoms): 757 to 4,545 s each on 16 vCPUs (AMD EPYC, Intel Xeon).", "search for low forms with the learned potential PET-MAD and D3(BJ) (108 atoms): 3,454 s on 32 vCPUs (AMD EPYC).", "rev-vdW-DF2 single point in our DFT code, with a search for lower electronic states, 5 runs (104 to 147 atoms): 74 to 111 s each on 16 vCPUs (AMD EPYC 9755, Intel Xeon).", "RPBE single point in our DFT code, with a search for lower electronic states, 5 runs (104 to 147 atoms): 40 to 74 s each on 16 vCPUs (AMD EPYC 9755, Intel Xeon).", "HSE06-D3(BJ) single point in our DFT code, with a search for lower electronic states, 4 runs (104 to 147 atoms): 12 to 19 s each on one H100.", "ωB97M-V single point in our DFT code, with a search for lower electronic states, 4 runs (104 to 147 atoms): 28 to 42 s each on one H100.", "HSE06-D3(BJ) single point in our DFT code, with a search for lower electronic states (134 atoms): 747 s on 16 vCPUs (Intel Xeon).", "ωB97M-V single point in our DFT code, with a search for lower electronic states (134 atoms): 1,111 s on 16 vCPUs (Intel Xeon).", "search for a molecule's low forms with the learned potential OrbMol-v2, 4 runs (2 to 43 atoms): 16 to 205 s each on 8 vCPUs (AMD EPYC, Intel Xeon).", "r²SCAN+rVV10 relaxation of a molecule in our DFT code, with the learned potential OrbMol-v2 choosing the steps, 4 runs (2 to 43 atoms): 12 to 61 s each on 16 vCPUs (AMD EPYC).", "r²SCAN+rVV10 single point of a molecule in our DFT code, with a search for lower electronic states, 2 runs (15 to 43 atoms): 29 to 72 s each on 16 vCPUs (AMD EPYC).", "rev-vdW-DF2 single point of a molecule in our DFT code, with a search for lower electronic states, 2 runs (15 to 43 atoms): 20 to 44 s each on 16 vCPUs (AMD EPYC).", "RPBE single point of a molecule in our DFT code, with a search for lower electronic states, 2 runs (15 to 43 atoms): 13 to 28 s each on 16 vCPUs (AMD EPYC).", "HSE06-D3(BJ) single point of a molecule in our DFT code, with a search for lower electronic states, 2 runs (15 to 43 atoms): 19 to 20 s each on one H200.", "ωB97M-V single point of a molecule in our DFT code, with a search for lower electronic states, 2 runs (15 to 43 atoms): 22 to 32 s each on one H200.", "r²SCAN+rVV10 single point of a molecule in our DFT code, with a search for lower electronic states, 2 runs (2 to 4 atoms): 29 to 32 s each on 8 vCPUs (AMD EPYC).", "rev-vdW-DF2 single point of a molecule in our DFT code, with a search for lower electronic states, 2 runs (2 to 4 atoms): 18 s each on 8 vCPUs (AMD EPYC).", "RPBE single point of a molecule in our DFT code, with a search for lower electronic states, 2 runs (2 to 4 atoms): 9 to 10 s each on 8 vCPUs (AMD EPYC).", "HSE06-D3(BJ) single point of a molecule in our DFT code, with a search for lower electronic states, 2 runs (2 to 4 atoms): 19 to 20 s each on 8 vCPUs (AMD EPYC).", "ωB97M-V single point of a molecule in our DFT code, with a search for lower electronic states, 2 runs (2 to 4 atoms): 63 to 66 s each on 8 vCPUs (AMD EPYC)."]}